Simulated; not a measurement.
{"formula": "TiFeNiSn", "space_group": "F-43m", "property": "altermagnetism and spin splitting", "method": {"name": "r²SCAN", "program": "dft", "known_error": "Its classing of a given order agreed with a second analysis for all 137 antiferromagnets in our tests, so it is as sure as the calculated order and structure."}, "notes": ["The values leave out spin–orbit coupling.", "The remaining notes are on the crystal's structure and ground state.", "r²SCAN puts the magnetic metals Cr, Fe and Co too low in energy beside many of their compounds, so one that has been made can seem unstable, most of all where that element is among its competing phases.", "r²SCAN can give a metal moments that are too large, or that the real one lacks, and can choose the wrong order."], "caution": "The crystal's structure or ground state is in some doubt; see the notes after the results.", "values": {"is_altermagnet": false, "largest_spin_moment_within_a_sphere_μB": 2.07}, "structure": {"cell": {"a": 6.104}, "sites": [["Ti", "4a", 0, 0, 0], ["Fe", "4c", 0.25, 0.25, 0.25], ["Ni", "4d", 0.75, 0.75, 0.75], ["Sn", "4b", 0.5, 0.5, 0.5]], "relaxed_in": "r²SCAN", "starting_structure": "a calculated one from the Open Quantum Materials Database"}, "ground_state": {"method": "r²SCAN", "program": "dft", "energy_above_hull_meV_per_atom": 150, "magnetic_order": "antiferromagnetic"}, "notes_on_the_results": {"notes": ["In the calculated order, spins are opposed in 2/3 of the Fe–Fe pairs at 4.32 Å and in none at 6.10 Å. The real crystal's pattern can be another.", "It isn't an altermagnet, since a translation takes one spin's atoms to the other's, which makes the two spins' bands the same at every k-point. None of the orders that were searched is one.", "The remaining notes are on the crystal's structure and ground state.", "In its magnetic order, a distortion strains the crystal by up to 0.3%, which is averaged out in the structure that is given."]}}